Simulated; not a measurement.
{"series": "the O 1s line of O that is bonded to three Hf and one Ta at an interface, from that of the monoclinic HfO₂(001) there, by the stack", "what_changes": "the stack, and the atom's own place and strain", "about": "These values are gathered from the members' own records, and the series may have further members that aren't given here. A pair of members is compared in the methods that have both. The methods disagree on it if two put it in opposite orders, each by more than any stated margin, and it's otherwise too close to tell if one is within that margin. Signs are counted likewise. A percentage is null where the mean size is within the margin. Agreement between methods doesn't show that they're right.", "quantities": [{"quantity": "its shift, in eV", "methods_and_checks": ["XPS binding energies by ΔSCF in VASP 6.6.1, with plane waves to 420 eV and PAW potentials, in the meta-GGA r²SCAN, the meta-GGA LAK and the GGA PBEsol, each self-consistent. A binding energy is the total energy with one core electron taken from one atom, less the ground state's, with the atoms held. The valence electrons relax about the hole. The hole is spherical and has no spin, and the other core electrons are frozen, so there are no multiplets, spin–orbit splittings, satellites or widths. The structures were relaxed beforehand in our DFT code's r²SCAN. The runs have the one k-point (¼, ¼, 0), 0.2 eV of Gaussian smearing and no spin. The electron goes to the Fermi level, so the cell stays neutral. The hole's periodic images are removed by this study's own model of a Gaussian charge between grounded plates, with the oxide's calculated optical permittivity. The metal's electrons screen the hole, partly on its own atom, whose gain is counted in the bands within about 1 eV of the Fermi level. Holes are made only in the metal and within about 5.5 Å of it, since in so small a cell a further one and its images can pull the oxide's conduction band down to the Fermi level. Each binding energy is calculated as a difference from the same line in a gas, and put on an absolute scale by the measured O 1s at 539.9 eV in H₂O (as given in Huang, J. Chem. Theory Comput., 20, 7990, 2024). A shift uses no measured value. Against measurements, this study's HSE06 values (r²SCAN's at metals) were off on average by 0.32 eV (28.4%) in 55 shifts of atoms at interfaces or defects (with the right sign in 50 of the 51 of 0.3 eV or more), 0.33 eV (12.1%) in 16 shifts between layers (with the right sign in 16 of the 16 of 0.3 eV or more) and 0.42 eV (42% of a typical shift of 1 eV) in 38 lines counted from another element's or from a metal's Fermi level. Our marks are 25% with nine right signs in ten for each of the first two groups, and 0.5 eV for the third. By those, the first misses. Without GeO₂'s values, whose miss led us to change Ge's PAW file, the first group was 0.29 eV (26.6%) off, and the first misses. 49 more measured values have no calculated one. A measured peak's assignment to a bonding is itself often inferred, and some were measured on another shell, as Ga's and Ge's 3d. Of the shifts in the first two groups, O's 12 were 0.50 eV (32.1%) off. As a test of the frozen core, HSE06's shifts between gas molecules were set against all-electron ΔSCF in PySCF: O 1s was, on average over 15 shifts, 0.02 eV (1%) off. Each value is one atom's, in one small model, and atoms of one bonding differ by a few tenths of an eV in a glass. The core is frozen but for the hole."], "members": [{"member": "O134 in a stack of monoclinic HfO₂(001) between TaC(001) electrodes, 2.1 Å into the monoclinic HfO₂(001) from the electrode's outer plane at interface 1", "note": "The electrode has drawn O outwards, so that the oxide's outer layers are rebuilt and have O vacancies of their own. At a gate the oxide's mean line has the screening of up to three holes, which the metal screens unevenly, so it's uncertain by a few tenths of an eV.", "r²SCAN": -0.17, "LAK": -0.2, "PBEsol": -0.11}, {"member": "O302 in a stack of monoclinic HfO₂(001) between TaN(001) electrodes, 2.2 Å into the monoclinic HfO₂(001) from the electrode's outer plane at interface 2", "note": "The electrode has drawn O outwards, so that the oxide's outer layers are rebuilt and have O vacancies of their own. At a gate the oxide's mean line has the screening of up to three holes, which the metal screens unevenly, so it's uncertain by a few tenths of an eV.", "r²SCAN": 0.3, "LAK": 0.29, "PBEsol": 0.3}], "agreement": {"margin": 0.1, "all methods": {"on_each_member's_sign": {"agree": 2, "disagree": 0}, "on_each_pair's_order": {"agree": 1, "disagree": 0}}, "LAK against r²SCAN": {"on_each_member's_sign": {"agree": 2, "disagree": 0}, "on_each_pair's_order": {"agree": 1, "disagree": 0}, "mean_difference": -0.02, "mean_absolute_difference_as_percent_of_the_mean_size": 8.5, "mean_absolute_difference_in_changes_between_members_as_percent_of_their_mean_size": 4.3}, "PBEsol against r²SCAN": {"on_each_member's_sign": {"agree": 2, "disagree": 0}, "on_each_pair's_order": {"agree": 1, "disagree": 0}, "mean_difference": 0.03, "mean_absolute_difference_as_percent_of_the_mean_size": 12.8, "mean_absolute_difference_in_changes_between_members_as_percent_of_their_mean_size": 12.8}}}]}